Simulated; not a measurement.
{"step": "Si• + HCl → Si–Cl + H", "site": "a dangling bond on Si, backed by three Si (a centre of the Pb family)", "place": "0.9 Å into the Si from interface 1, Si(110) under SiO₂", "stack": "SiO₂ on Si(110)", "series": ["a molecule that passivates one dangling bond and frees an H atom (at H121, a dangling bond on Si, backed by three Si (a centre of the Pb family)) in a stack of SiO₂ on Si(110), by the molecule", "the step X• + HCl → X–Cl + H (X is the site's own atom), at the dangling bonds in a stack of SiO₂ on Si(110)", "X• + HCl → X–Cl + H (X is the site's own atom), at the dangling bond that H121 leaves in a stack of SiO₂ on Si(110), and in stacks of the same bonding, by the channel's share of Ge"], "model": "The clean cell has 231 atoms and is 10.9 × 11.5 Å in the plane. It repeats 19 Å of Si and 12 Å of amorphous SiO₂, with no vacuum. In the plane the Si has r²SCAN's lattice constant (a = 5.444 Å). The film is one small, fully bonded network of about 2.3 g/cm³, which stands in for the glass. The channel's atoms with one, two and three bonds to O number 10, 1 and 0 at interface 1, and 10, 0 and 0 at interface 2. The cell is one of 48 networks that were annealed by switching bonds under a model of springs, with six H atoms on chosen sorts of site. The learned potential PET-MAD relaxed the lowest, and r²SCAN chose among eight for a low energy, a clean gap, a small field in the channel and a usual density. The cell was aged until 47 anneals and pushes with PET-MAD proposed nothing that r²SCAN put 0.01 eV lower. r²SCAN then relaxed its atoms and its period. A real interface has many local structures, and this is only one.", "method": "Plane-wave PAW DFT in our DFT code, with waves that fade out about a cutoff of 510 eV and end at 561, the one k-point (¼, ¼, ¼) and 0.01 eV of Gaussian smearing. A model of springs sketched routes for this step, with its possible partners and the sides from which they meet. A learned potential followed those, and proposed 4 routes. The meta-GGA r²SCAN took a single point at each one's top, and relaxed the ends of each, with all atoms free in a fixed lattice. It ran a climbing-image nudged elastic band of five inner images on 2 of them, and the one with about the lowest top is given, with a preference for the named bonds and for low ends. The screened hybrid HSE06 then relaxed that route's ends and band again. The values in the double range-separated hybrid HISS and the long-range corrected hybrid LC-ωPBE are single points on HSE06's structures. The values in r²SCAN+rVV10 and the GGA RPBE are single points on r²SCAN's structures. The periodic images of each stage's fitted dipole are removed by this study's own model of layered dielectrics. Every functional's start, top and end were solved with a search for lower electronic states. This is one step at one site of one model, and another mechanism can be lower. The energies have no vibrations, tunnelling or temperature.", "known_errors": "Against 10 measured activation energies of H₂'s reaction with dangling bonds and of the H's loss, with zero-point terms, HSE06 was 0.35 eV off on average (16% of their size). That missed our marks, but beat predicting no change between like cases. The others' mean misses were: HISS 0.36 eV (17%), r²SCAN 0.39 eV (18%). At the Si and Ge of a channel, its barriers counted from H₂ in the gas were on average 0.33 eV too low (21%), and its energies to free an H atom 0.48 eV too high (18%). Some of the measured barriers count from H₂ dissolved in the oxide, which could move that first error by 0.1 eV (6%) either way. Those are all in Si, SiGe, SiC or SiO₂, and no other material's, passivant's or step's energy was checked. In 162 cases drawn at random, a wider search from another seed found a top over 0.1 eV lower in r²SCAN for 11, by up to 1.05 eV (65% of its barrier). In 124 cases, VASP's r²SCAN barrier on the same structures differed by 0.01 eV on average (0.9%). A site alone was relaxed once from the clean stack's structure, with no search for lower forms. ", "notes": ["In HSE06 and r²SCAN the H that is given off ends bonded to Si112, and not as a free atom."], "conventions": "The reaction energy is the end's less the start's. Each is this route's own local minimum, with the reactants or the products side by side, and their lowest form can lie well under it. Atoms keep their numbers in the clean stack, but for added ones and the site's own H, which follow those, and z runs across the layers. Each near atom is given in one periodic image, so a bond may cross the cell's edge. An IAO charge is an atom's charge in our DFT code's intrinsic atomic orbitals.", "bonds_in_HSE06": {"broken": ["Si109–Si112", "Cl232–H233"], "formed": ["Si110–Cl232", "Si112–H233"]}, "barrier_eV": {"HSE06": 0.27, "HISS": 0.31, "LC-ωPBE": 0.37, "r²SCAN": 0.18, "r²SCAN+rVV10": 0.17, "RPBE": 0.21}, "reverse_barrier_eV": {"HSE06": 1.23, "HISS": 1.3, "LC-ωPBE": 1.42, "r²SCAN": 1.18, "r²SCAN+rVV10": 1.17, "RPBE": 1.17}, "reaction_energy_eV": {"HSE06": -0.97, "HISS": -1.0, "LC-ωPBE": -1.04, "r²SCAN": -1.0, "r²SCAN+rVV10": -1.0, "RPBE": -0.96}, "eV over the neutral dangling bond alone and HCl in the gas": {"start": {"HSE06": 1.12, "HISS": 1.08, "LC-ωPBE": 1.15, "r²SCAN": 0.87, "r²SCAN+rVV10": 0.58, "RPBE": 1.65}, "top": {"HSE06": 1.38, "HISS": 1.39, "LC-ωPBE": 1.52, "r²SCAN": 1.05, "r²SCAN+rVV10": 0.75, "RPBE": 1.85}, "end": {"HSE06": 0.15, "HISS": 0.09, "LC-ωPBE": 0.11, "r²SCAN": -0.14, "r²SCAN+rVV10": -0.42, "RPBE": 0.68}}, "eV over the neutral passivated site alone and a free H atom": {"start": {"HSE06": 0.29, "HISS": 0.37, "LC-ωPBE": 0.46, "r²SCAN": 0.14, "r²SCAN+rVV10": 0.07, "RPBE": 0.33}, "top": {"HSE06": 0.56, "HISS": 0.68, "LC-ωPBE": 0.83, "r²SCAN": 0.33, "r²SCAN+rVV10": 0.25, "RPBE": 0.54}, "end": {"HSE06": -0.67, "HISS": -0.62, "LC-ωPBE": -0.58, "r²SCAN": -0.86, "r²SCAN+rVV10": -0.92, "RPBE": -0.63}}, "reaction_energy_between_the_separated_parts_eV": {"HSE06": 0.83, "HISS": 0.71, "LC-ωPBE": 0.69, "r²SCAN": 0.72, "r²SCAN+rVV10": 0.5, "RPBE": 1.32}, "agreement_of_the_functionals": {"spread_of_the_barrier": "0.20 eV, or 74% of HSE06's barrier", "all_give_the_reaction_energy_one_sign": true}, "paths": {"HSE06": {"distance_along_it_angstrom": [0.0, 0.4, 1.22, 2.2, 2.93, 3.65, 4.57], "uncorrected_energy_eV": [0.0, 0.27, -0.16, -0.23, -0.5, -0.9, -0.97], "lengths_angstrom": {"Si109–Si112": [2.39, 2.39, 2.39, 2.39, 2.39, 2.56, 2.7], "Si110–Cl232": [2.71, 2.23, 2.07, 2.07, 2.07, 2.06, 2.06], "Si112–H233": [3.61, 3.6, 3.34, 2.69, 1.86, 1.54, 1.51], "Cl232–H233": [1.3, 1.59, 2.58, 3.38, 3.37, 3.66, 4.33]}}, "r²SCAN": {"distance_along_it_angstrom": [0.0, 0.38, 1.26, 2.0, 2.87, 3.62, 4.51], "uncorrected_energy_eV": [0.0, 0.18, -0.19, -0.24, -0.58, -0.95, -1.0], "lengths_angstrom": {"Si109–Si112": [2.39, 2.39, 2.39, 2.39, 2.39, 2.55, 2.69], "Si110–Cl232": [2.7, 2.26, 2.08, 2.07, 2.07, 2.07, 2.07], "Si112–H233": [3.6, 3.61, 3.3, 2.85, 1.87, 1.54, 1.52], "Cl232–H233": [1.31, 1.58, 2.64, 3.26, 3.31, 3.65, 4.31]}}}, "hydrogen's_vibrations_in_r²SCAN": {"moving_atoms_with_all_others_held": ["H233"], "harmonic_modes_per_cm": {"start": [391, 422, 2494], "top": ["370i", 420, 530], "end": [450, 878, 1960]}, "zero_point_energy_to_add_eV": {"barrier": {"H": -0.146, "D": -0.103}, "reverse_barrier": {"H": -0.145, "D": -0.103}, "reaction_energy": {"H": -0.001, "D": -0.001}}}, "rates": {"about": "Estimates as (kT/h) exp(−barrier/kT), with any zero-point term above, and with no entropy or tunnelling. They are for atoms that already lie as at that end, so the supply of a reactant isn't in them. A barrier under 0.15 eV has none, nor has a path with no top between its ends, or an end that is held or that lies over a dip. The isotope ratio is from the harmonic partition functions of the modes above. An error of 0.1 eV is a factor of 18 at 125 °C, and of 6 at 400 °C.", "forward at 125 °C": {"log10_per_second": {"HISS": 10.8, "LC-ωPBE": 10.1}, "spread_in_decades": 0.7, "rate_over_that_with_D_for_every_moving_H": 3.6}, "forward at 400 °C": {"log10_per_second": {"HISS": 11.9, "LC-ωPBE": 11.5}, "spread_in_decades": 0.4, "rate_over_that_with_D_for_every_moving_H": 2.2}, "reverse at 125 °C": {"log10_per_second": {"HSE06": -0.8, "HISS": -1.7, "LC-ωPBE": -3.2, "r²SCAN": -0.2, "r²SCAN+rVV10": -0.1, "RPBE": -0.1}, "spread_in_decades": 3.1, "rate_over_that_with_D_for_every_moving_H": 3.2}, "reverse at 400 °C": {"log10_per_second": {"HSE06": 5.0, "HISS": 4.5, "LC-ωPBE": 3.6, "r²SCAN": 5.4, "r²SCAN+rVV10": 5.5, "RPBE": 5.5}, "spread_in_decades": 1.9, "rate_over_that_with_D_for_every_moving_H": 2.0}}, "electrons_in_HSE06": {"gap of Si, eV": 1.13, "start": {"iao_charges": {"Cl232": -0.14, "H233": 0.2, "Si110": -0.12}, "hirshfeld_spins": {"Si110": 0.44, "Cl232": 0.09}, "localised orbitals over the valence edge of Si": [{"eV": 0.44, "spin": "up", "filling": 1.0, "largest_shares": {"Si110": 0.36, "Cl232": 0.06}}]}, "top": {"iao_charges": {"Cl232": -0.17, "H233": 0.02, "Si110": 0.09}, "hirshfeld_spins": {"H233": 0.37, "Si110": 0.2, "Cl232": 0.16}, "localised orbitals over the valence edge of Si": [{"eV": 0.04, "spin": "up", "filling": 1.0, "largest_shares": {"H233": 0.32, "Si110": 0.17, "Cl232": 0.14}}]}, "end": {"iao_charges": {"Cl232": -0.27, "H233": -0.1, "Si110": 0.24}, "hirshfeld_spins": {"Si109": 0.34, "Si112": 0.15, "H233": 0.08, "Si100": 0.08}, "localised orbitals over the valence edge of Si": [{"eV": 0.09, "spin": "up", "filling": 1.0, "largest_shares": {"Si109": 0.25, "H233": 0.09, "Si112": 0.08, "Si100": 0.07}}]}}, "ends_in_HSE06": {"start": [{"atom": "Cl232", "bonds_angstrom": {"H233": 1.3}}, {"atom": "H233", "bonds_angstrom": {"Cl232": 1.3}}, {"atom": "Si110", "bonds_angstrom": {"Si120": 2.296, "Si111": 2.302, "Si99": 2.31}, "bond_angles_degrees": [116.1, 117.4, 120.1]}], "end": [{"atom": "Cl232", "bonds_angstrom": {"Si110": 2.064}}, {"atom": "H233", "bonds_angstrom": {"Si112": 1.514}}, {"atom": "Si110", "bonds_angstrom": {"Cl232": 2.064, "Si111": 2.339, "Si120": 2.344, "Si99": 2.362}, "bond_angles_degrees": [105.7, 105.9, 106.6, 110.1, 110.1, 117.6]}]}, "near_atoms_in_HSE06_angstrom": {"start": {"H233": [0.05, 0.01, -0.05], "Cl232": [1.13, -0.1, -0.77], "O186": [-0.58, 2.24, -0.99], "O197": [-0.75, -2.3, -0.88], "O223": [1.62, -0.11, 2.18], "O222": [0.49, -2.28, 1.41], "O182": [0.97, 2.27, 1.18], "Si156": [0.6, -1.26, 2.66], "Si154": [0.29, -3.12, 0.05], "Si157": [0.44, 3.12, -0.09], "O191": [-0.79, -0.56, 3.1], "Si136": [1.87, 1.48, 2.24], "Si109": [-1.51, -1.98, -2.31], "Si119": [-1.28, 2.0, -2.48], "Si112": [-2.67, 0.11, -2.42], "Si110": [2.99, -0.05, -2.75], "O161": [-3.7, 0.54, -1.2], "O227": [1.63, -3.47, -0.82], "Si99": [1.34, -0.06, -4.36], "O177": [-4.26, -1.88, 0.96], "Si120": [4.09, 1.94, -2.38], "Si111": [4.07, -2.05, -2.38], "O193": [-3.8, -3.67, -1.01], "Si118": [-2.93, -3.83, -2.41], "O179": [4.95, 1.89, -0.97], "O170": [4.98, -2.08, -1.01], "Si155": [-4.9, -2.93, -0.09]}, "top, those over 0.1 Å from the start": {"Cl232": [1.33, -0.07, -0.86], "Si110": [2.82, -0.06, -2.53]}, "end, those over 0.1 Å from the start": {"H233": [-2.64, -0.86, -1.1], "Cl232": [1.61, -0.08, -0.77], "O186": [-0.54, 2.16, -0.92], "O197": [-0.58, -2.28, -1.03], "Si109": [-1.36, -2.08, -2.45], "Si119": [-1.33, 1.92, -2.35], "Si112": [-2.87, 0.15, -2.21], "Si110": [2.83, -0.03, -2.44], "O161": [-4.15, 0.92, -1.48], "Si120": [4.01, 2.0, -2.34], "O193": [-3.71, -3.61, -1.0], "O179": [4.75, 2.29, -0.88]}}, "other_routes_in_r²SCAN": ["Its top lies 0.00 eV over the given one's."], "run_times": ["r²SCAN relaxation in our DFT code (231 atoms): 48 s on 16 vCPUs (AMD EPYC).", "r²SCAN single point with a search for lower states in our DFT code, 5 runs (230 to 232 atoms): 91 to 423 s each on 16 vCPUs (AMD EPYC, Intel Xeon, Intel Xeon Platinum 8488C).", "sketches of the reaction's routes from a model of springs: 7 s on 2 vCPUs (Intel Xeon).", "searches for saddles and their ends with a learned potential, and not DFT (232 atoms): 46 s on one shared H100.", "r²SCAN single point in our DFT code, 4 runs (232 atoms): 65 to 315 s each on 16 vCPUs (AMD EPYC, Intel Xeon).", "r²SCAN relaxation of a reaction's end in our DFT code, 11 runs (230 to 232 atoms): 63 to 741 s each on 16 vCPUs (AMD EPYC, AMD EPYC 9R45, Intel Xeon, Intel Xeon Platinum 8488C).", "r²SCAN elastic band in our DFT code, 2 runs (232 atoms): 3,552 to 14,374 s each on 16 vCPUs (Intel Xeon).", "r²SCAN single point with a search for lower states in our DFT code (231 atoms): 10 s on one H100.", "HSE06 relaxation in our DFT code (231 atoms): 241 s on 16 vCPUs (AMD EPYC).", "HSE06 single point with a search for lower states in our DFT code, 5 runs (231 to 232 atoms): 29 to 41 s each on one H100.", "HSE06 relaxation of a reaction's end in our DFT code, 3 runs (231 to 232 atoms): 14 to 21 s each on one H100.", "HSE06 elastic band in our DFT code (232 atoms): 167 s on one H100.", "HSE06 relaxation of a reaction's end in our DFT code (230 atoms): 21 s on one H200.", "HSE06 single point with a search for lower states in our DFT code (230 atoms): 27 s on one H200.", "HISS single point with a search for lower states in our DFT code, 5 runs (231 to 232 atoms): 44 to 59 s each on one H100.", "HISS single point with a search for lower states in our DFT code (230 atoms): 49 s on one H200.", "RPBE single point with a search for lower states in our DFT code, 5 runs (230 to 232 atoms): 56 to 414 s each on 16 vCPUs (AMD EPYC, AMD EPYC 9755, Intel Xeon, Intel Xeon 6975P-C).", "RPBE single point with a search for lower states in our DFT code (231 atoms): 10 s on one H100.", "r²SCAN+rVV10 single point with a search for lower states in our DFT code, 5 runs (230 to 232 atoms): 77 to 376 s each on 16 vCPUs (AMD EPYC, AMD EPYC 9755, AMD EPYC 9R45, Intel Xeon).", "r²SCAN+rVV10 single point with a search for lower states in our DFT code (231 atoms): 10 s on one H100.", "LC-ωPBE single point with a search for lower states in our DFT code, 5 runs (231 to 232 atoms): 65 to 90 s each on one H100.", "LC-ωPBE single point with a search for lower states in our DFT code (230 atoms): 70 s on one H200.", "r²SCAN displacements of hydrogen in our DFT code, 3 runs (232 atoms): 394 to 848 s each on 16 vCPUs (AMD EPYC 9755, Intel Xeon)."]}